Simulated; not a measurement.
{"formula": "PbIF", "space_group": "P4/nmm", "property": "band gap", "method": {"name": "HSE06, without phonons or spin–orbit coupling, but for the values that name the coupling", "program": "dft", "known_error": "In our tests on ten halides of Tl or Pb, HSE06 without spin–orbit coupling missed the measured gap by 0.3 eV on average, either way."}, "notes": ["The change that spin–orbit coupling makes to the gap is from HSE06 made self-consistent with it.", "In our tests on five halides of Tl or Pb, HSE06's gap with the coupling was 0.4 to 1.0 eV narrower than the measured one."], "values": {"band_gap_eV": 2.63, "gap_type": "direct", "valence_top_at": "Z", "conduction_bottom_at": "Z", "least_direct_gap_eV": 2.63, "band_gap_with_spin_orbit_eV": 2.23, "least_direct_gap_with_spin_orbit_eV": 2.23}, "structure": {"origin_choice": 2, "cell": {"a": 4.21, "c": 8.906}, "sites": [["Pb", "2c", 0.25, 0.25, 0.1607], ["I", "2c", 0.25, 0.25, 0.6654], ["F", "2a", 0.75, 0.25, 0]], "relaxed_in": "r²SCAN+rVV10", "starting_structure": "a measured one from the Crystallography Open Database"}, "ground_state": {"method": "r²SCAN+rVV10", "program": "dft", "energy_above_hull_meV_per_atom": 0, "band_gap_eV": 2.14, "band_gap_with_spin_orbit_eV": 1.77, "magnetic_order": "none"}, "run_times": {"this_property": ["HSE06 single point with band energies (6 atoms, 64 k-points, bands at 1 k-point): 13 s on 16 vCPUs (AMD EPYC).", "HSE06 single point (6 atoms, 32 k-points): 8 s on 16 vCPUs (AMD EPYC).", "HSE06+SOC single point (6 atoms, 32 k-points): 21 s on 16 vCPUs (AMD EPYC).", "Together these used 11 vCPU-minutes."]}}